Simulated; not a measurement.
{"formula": "AgGaTe2", "space_group": "I-42d", "property": "relaxed structure and formation energy", "method": {"name": "r²SCAN+rVV10", "program": "dft", "known_error": "On compounds with a large volume per atom in our tests, it missed measured formation enthalpies by 0.06 eV per atom and volumes by 1.7% on average. Its competing phases and elements may have used one too. Put on one zero, their energies agreed within 0.13 meV per atom in nine of ten, but about one magnetic run in fifty ended in another state."}, "notes": ["A learned potential took the relaxation's first steps, and DFT finished it. No distortion of lower symmetry was looked for, except any that an order of spins or orbitals brings, so the crystal may be unstable against one.", "The values with spin–orbit coupling rest on a further run, with no atom moved. All the others leave it out.", "The hull is built from a list of measured and predicted phases of these elements, in the same method. Most of those were relaxed by a learned potential and then loosely by DFT, which in a few left the potential's cell as it was.", "In our tests the cohesive energies of 22 transition metals missed by 0.4 eV per atom on average, and a compound carries its elements' errors in proportion.", "The formation energy is relative to fcc Ag, α-Ga and trigonal Te.", "r²SCAN+rVV10 puts Cu's and Ag's filled d levels too high, so such a compound's gap is typically 0.6 to 1.1 eV too narrow, and can close.", "With spin–orbit coupling a gap in r²SCAN+rVV10 is usually too narrow, so it needn't be nearer the real one than the gap without."], "caution": "Some of these results are doubtful; see the notes after them.", "structure": {"cell": {"a": 6.327, "c": 12.049}, "sites": [["Ag", "4a", 0, 0, 0], ["Ga", "4b", 0, 0, 0.5], ["Te", "8d", 0.2685, 0.25, 0.125]], "relaxed_in": "r²SCAN+rVV10", "before_relaxation": {"source": "a measured one from the Crystallography Open Database", "space_group": "I-42d", "cell": {"a": 6.288, "c": 11.94}, "sites": [["Ag", "4a", 0, 0, 0], ["Ga", "4b", 0, 0, 0.5], ["Te", "8d", 0.26, 0.25, 0.125]]}}, "values": {"formation_energy_eV_per_atom": -0.301, "energy_above_hull_meV_per_atom": 0, "cohesive_energy_eV_per_atom": 3.1, "band_gap_eV": 0.78, "gap_is_direct": true, "least_direct_gap_eV": 0.78, "density_g_per_cm3": 5.96, "volume_Å3_per_atom": 30.14, "magnetic_order": "none", "formation_energy_with_spin_orbit_eV_per_atom": -0.294, "band_gap_with_spin_orbit_eV": 0.6, "least_direct_gap_with_spin_orbit_eV": 0.6, "dimensions_of_bonding": 3, "is_polar": false, "nearest_neighbours_Å": {"Ga–Te": 2.63, "Ag–Te": 2.77}, "neighbours": {"Ag": "4 Te at 2.77 Å [AgTe₄ tetrahedron, angles 107 to 114°]", "Ga": "4 Te at 2.63 Å [GaTe₄ tetrahedron]", "Te": "2 Ga at 2.63 Å and 2 Ag at 2.77 Å"}, "lowest_mixture_of_other_formulas": [{"formula": "AgGa5Te8", "space_group": "C2", "share_of_atoms": 0.7, "formation_energy_eV_per_atom": -0.359, "structure_is_by_analogy": true}, {"formula": "Ag2Te", "space_group": "P2_1/c", "share_of_atoms": 0.3, "formation_energy_eV_per_atom": -0.081, "structure_is_from": "the Materials Project"}], "energy_above_that_mixture_meV_per_atom": -25}, "measured": ["Measured at an unlisted temperature: a = 6.288 Å and c = 11.940 Å (Hahn et al., Zeitschrift für anorganische und allgemeine Chemie, 1953; COD 1509354). The relaxed volume is 2.2% larger. In the measured cell, the relaxed fractional coordinates put every atom within 0.06 Å of its measured place.", "The measured band gap is 1.32 eV, at an unstated temperature, taken here to be of the form with space group I-42d (quoted by Atuchin et al., RSC Advances, 2018).", "The measured bulk modulus is 41.2 GPa, by x-ray diffraction under pressure, on a powder (Kotmool, thesis, 2008).", "The measured melting point is 999 K, by differential calorimetry (Burger et al., Journal of Crystal Growth, 2001).", "The measured thermal conductivity of the lattice is 1.94 W/(m K), at room temperature, by the laser flash method, on a dense polycrystal (Charoenphakdee et al., Materials Transactions, 2009).", "The measured refractive index is 3, the average index at wavelengths beyond several microns, on undoped crystals (Ohmer et al., Journal of Applied Physics, 1999).", "The measured birefringence is 0.017, for light of 15 μm, on undoped crystals (Ohmer et al., Journal of Applied Physics, 1999).", "A measured gap includes the effects of vibrations and of spin–orbit coupling, which usually narrow it, and an optical one is lower again by the exciton's binding. Where the gap is indirect, a value that isn't said to be direct or indirect may be the lowest direct gap.", "Measured: band gap 1.32 eV.", "Measured: band gap 1.32 eV (chalcopyrite, direct).", "Measured: band gap 1.32 eV (chalcopyrite, 298 K, direct).", "Measured: cohesive energy 2.81 eV per atom (heat of atomization).", "Measured: cohesive energy 2.81 eV per atom (mass spectrometry).", "Measured: density 6.05 g/cm³ (chalcopyrite, X-ray).", "Measured: density 5.96 g/cm³ (chalcopyrite).", "Measured: formation enthalpy -140.2 kJ/mol.", "Measured: formation enthalpy -119.6 kJ/mol (298 K, EMF).", "Measured: volume 29.51 Å³/atom (diffraction)."], "notes_on_the_results": {"notes": ["Through its 4 Te, Ag shares corners with 4 Ag (Ag–Te–Ag 104°) and 8 Ga. Through its 4 Te, Ga shares corners with 8 Ag and 4 Ga (Ga–Te–Ga 112°).", "Learned potentials relaxed some other structures of this formula and put them higher, and DFT didn't calculate them, so one may still be lower. The nearest is in space group P-4m2, and is estimated to lie about 20 meV per atom higher.", "The relaxed crystal is itself among the listed phases, one from the Materials Project, and the Materials Project or the COD lists a sample in its space group.", "No moments survive from a start with parallel spins.", "The band gap is direct, at Γ."]}, "run_times": {"relaxation_and_ground_state": ["r²SCAN+rVV10 single point, 4 runs (8 atoms): from 4 s (75 k-points) to 15 s (147 k-points) on 4 vCPUs, summing to 41 s.", "r²SCAN+rVV10 relaxation (8 atoms, 75 k-points, 5 steps): 9 s on 4 vCPUs (AMD EPYC 9R45).", "r²SCAN+rVV10 single point with band energies, 2 runs (8 atoms, 5×5×5 k-mesh): 12 s (bands at 3 k-points) and 23 s (bands at 61 k-points) on 4 vCPUs (Intel Xeon).", "r²SCAN+rVV10+SOC single point with band energies (8 atoms, 75 k-points, bands at 9 k-points): 20 s on 4 vCPUs (AMD EPYC 9R45).", "r²SCAN+rVV10+SOC single point with band energies (8 atoms, 75 k-points, with a search for the band edges over many further k-points): 14 s on 16 vCPUs (Intel Xeon).", "Together these used 11 vCPU-minutes."]}}